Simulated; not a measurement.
{"formula": "WSe2", "space_group": "P6_3/mmc", "property": "point defect", "of": {"defect": "interstitial Ru"}, "method": {"name": "DD-RSH-CAM supercell at one k-point, with the atoms relaxed from where r²SCAN+rVV10 left them after a search in PBEsol, and corrected for its size, with r²SCAN+rVV10's changes of energy in a larger supercell of 114 atoms", "program": "VASP 6.6.1, with our DFT code for the band gap and the permittivities, and pydefect 0.10.1 for the correction", "known_error": "Only four levels of V to Ni in semiconductors were checked, which were 0.5 eV from measured ones on average and up to 1.2; those tests had no larger supercell, no relaxation in the hybrid and no 4d or 5d guest. This method failed a later check on impurities of many sorts, though it would have passed without the cases in Ge. It missed 6 of 24 measured levels, and we allowed at most a fifth. With each missed one put at a band edge, it was off by 19% of the gap on average, and a guess of mid-gap by 28%. That leaves out 82 more, which it hadn't settled or hadn't been run for. Of the 17 in hosts other than Ge it missed 3, and was off by 14%, against that guess's 25%."}, "notes": ["Charges from +4 to −2 were calculated, in a supercell of 54 atoms whose images lie 9.9 Å apart. There, at one mean-value k-point, away from Γ, VASP relaxed 25 defect structures with PBEsol, and then, with r²SCAN+rVV10, the best at each charge that the defect held. A relaxation stops, often at its first step in the second functional, once it is predicted to gain under 4 meV more in the first or 8 meV in the second, and that gain is counted. One that runs out of steps may have up to 50 meV left. The size correction (after Kumagai and Oba) uses a static permittivity of 6.4 to 14.6 by axis.", "Each charge's spin was chosen at a k-point that splits degenerate levels, and in PBEsol unless another came close there, so a higher one may be the true one. Only its likeliest places were calculated, so a lower one may have been missed. Only the nearest neighbours are listed, so longer bonds may be left out.", "The remaining notes are on the crystal's structure and ground state.", "The gap in r²SCAN+rVV10 is typically 20 to 30% too narrow, by our tests."], "caution": "Some of these results are doubtful; see the notes after them.", "structure": {"cell": {"a": 3.3, "c": 13.149}, "sites": [["W", "2c", "1/3", "2/3", 0.25], ["Se", "4f", "1/3", "2/3", 0.6233]], "relaxed_in": "r²SCAN+rVV10", "starting_structure": "a measured one from the Crystallography Open Database"}, "values": {"host_band_gap_eV": 1.52, "stable_charges": [2, 1, 0, -1, -2], "transition_levels": [{"charges": "+2/+1", "above_valence_band_eV": 0.15, "below_conduction_band_eV": 1.36}, {"charges": "+1/0", "above_valence_band_eV": 0.81, "below_conduction_band_eV": 0.71}, {"charges": "0/-1", "above_valence_band_eV": 1.23, "below_conduction_band_eV": 0.28}, {"charges": "-1/-2", "above_valence_band_eV": 1.44, "below_conduction_band_eV": 0.08}], "capture_of_a_carrier": {"charge_before": 0, "captures": "hole", "zero_phonon_line_eV": 0.81, "relaxation_energy_eV": 0.13, "mean_phonon_energy_meV": 24, "huang_rhys_factor": 5.6, "classical_barrier_to_nonradiative_capture_eV": 0.87, "emission_peak_if_radiative_eV": 0.68, "emission_width_at_300_K_eV": 0.2}}, "ground_state": {"method": "r²SCAN+rVV10", "program": "our DFT code", "energy_above_hull_meV_per_atom": 0, "magnetic_order": "none"}, "notes_on_the_results": {"notes": ["VASP then relaxed the perfect cell and six of the defect's structures in DD-RSH-CAM, on the same lattice but without dispersion forces. The perfect cell's atoms moved by up to 0.02 Å, which gained 0.21 eV, and the defect's structures were given the same moves beforehand. The valence-band top is the perfect cell's highest level, moved by r²SCAN's step from its k-point to the true top. The gap of 1.52 eV is DD-RSH-CAM's by our DFT code on r²SCAN's structure, plus the 0.02 eV by which relaxing widened it at the cell's k-point. These values leave out spin–orbit coupling, which narrows the ground state's gap by 0.08 eV. DD-RSH-CAM's share of exact exchange falls from 100% at short range to 8% at long range, which is the inverse of the crystal's electronic permittivity, and is half way between at 0.4 Å. Where a band edge is made of d levels whose shell isn't full, DD-RSH-CAM's gap can be far too wide: by 1 to 3 eV in the monoxides from MnO to NiO (Liu et al., 2020, J. Phys.: Condens. Matter 32, 015502). In our tests it is 0.7 eV too wide in TiO₂, whose shell is empty, and in LiCoO₂, whose cobalt has no moment, it is 6.5 eV where HSE06 gives 4.2.", "With r²SCAN+rVV10, VASP also relaxed the states that are stable or nearly so in a larger supercell, of 114 atoms whose images lie 14.4 Å apart, and corrected them likewise. That changed their energies by +0.10 eV at +2, +0.05 eV at +1, +0.01 eV at 0, +0.02 eV at −1 and +0.12 eV at −2. DD-RSH-CAM wasn't run in that cell, and its energies at those charges are given the same changes.", "As the Fermi level rises through the gap, the defect's charge goes from +2 to +1, then 0, then −1, then −2. (+2/+1) lies 0.15 eV above the valence-band top and 1.36 eV below the conduction-band bottom. (+1/0) lies 0.81 eV above the valence-band top and 0.71 eV below the conduction-band bottom. (0/−1) lies 1.23 eV above the valence-band top and 0.28 eV below the conduction-band bottom. (−1/−2) lies 1.44 eV above the valence-band top and 0.08 eV below the conduction-band bottom.", "Counting from the valence-band top, the study from r²SCAN+rVV10's energies, in HSE06's gap of 1.5 eV, has (+2/+1) at 0.22 eV; (+1/0) at 0.50 eV; (0/−1) at 0.90 eV; (−1/−2) at 1.20 eV. That puts (+2/+1) 1.28 eV, (+1/0) 1.00 eV, (0/−1) 0.60 eV and (−1/−2) 0.30 eV below HSE06's conduction-band bottom.", "At a charge of +2, it has 6 Se at 2.51 Å. At a charge of +1, with three unpaired electrons and 72% of the atoms' spin on one Ru, it has 4 Se at 2.37 to 2.41 Å. At a charge of 0, with two unpaired electrons and 69% of the atoms' spin on one Ru, it has 4 Se at 2.34 to 2.41 Å. At a charge of −1, with one unpaired electron and 51% of the atoms' spin on one Ru, it has 4 Se at 2.32 Å. At a charge of −2, it has 4 Se at 2.31 Å and 1 W at 2.73 Å.", "In DD-RSH-CAM some of the charge is in a band at a charge of +4, so that state is left out.", "The defect's own relaxation in DD-RSH-CAM gained 0.01 eV at +2, 0.04 eV at +1, 0.02 eV at 0, 0.02 eV at −1 and 0.03 eV at −2.", "At a charge of 0 the defect can capture a hole from the valence-band top, which frees 0.81 eV. The atoms then move, by 2.3 amu^½ Å in mass-weighted distance, and give 0.13 eV to phonons, so the emission peaks at 0.68 eV. By the forces that set off that motion, the phonons' mean energy is 24 meV, and so the Huang–Rhys factor is 5.6. That makes the band 0.13 eV wide at half its height in the cold, and 0.20 eV at 300 K. The two states' parabolas cross 0.87 eV up, which is the classical barrier to capture without light. Any error in DD-RSH-CAM's gap passes into these energies. Stiff modes rule the phonons' mean energy, so the Huang–Rhys factor is a lower bound. This isn't the light of a transition within Ru's own d or f shells, which wasn't calculated. This hybrid's light wasn't checked against measurement.", "Where Ru has a partly filled d or f shell, its levels are less sure, since its starting structures and spins come from semilocal functionals, and a hybrid too can misplace such a shell. That near the valence-band top, and at so high a charge, (+2/+1) may not lie in the gap at all, given the error of the correction for the cell's size. That near the conduction-band bottom, and at so high a charge, (−1/−2) may not lie in the gap at all, given the error of the correction for the cell's size.", "In r²SCAN another spin lay about as low at a charge of +1. The hybrid may not have been run with that spin, so such a charge may be more stable than it seems here.", "The charge −1 is stable by only 0.10 eV, which is within this method's error, so it may not be stable at all.", "The functionals r²SCAN+rVV10, HSE06 and DD-RSH-CAM agree that this defect can turn positive (a donor level) or negative (an acceptor level), and that it is stable at a charge of +2, +1, 0, −1 and −2. A level counts here however deep it is, and needn't dope the crystal. Of the levels that can be compared, (0/−1) differs most: r²SCAN+rVV10, HSE06 and DD-RSH-CAM put it 60%, 75% and 81% of the way up their gaps, and differ by 21% of the gap. These results aren't independent: each hybrid starts from r²SCAN+rVV10's structures and spins and tries no other charge, and r²SCAN+rVV10 takes HSE06's band edges.", "Across a series of dopants between the atoms in this crystal, r²SCAN+rVV10, HSE06 and DD-RSH-CAM mostly agree on the trend of the levels that all three give as values. Among 8 dopants, 18 pairs of those levels have the same charges and lie at least 5% of the gap apart in some functional, and all three put 17 of these pairs in the same order. That leaves out any level that one of them doesn't settle, on which they may agree less. On whether a dopant can turn positive, negative, both or neither anywhere in the gap, they agree for 10 of the 11 whose stable charges all three give."]}, "run_times": {"this_property": ["Our DFT code, r²SCAN DFPT permittivity and Born charges with their ground state (6 atoms, 128 k-points, further k-points of its own for the field's response): 41 s on 4 vCPUs (Intel Xeon).", "Our DFT code, RPA@r²SCAN dielectric matrix at one q-point with its ground state (6 atoms, 9 k-points, 1,113 empty bands, 150 eV screening cutoff): 21 s on 16 vCPUs (Intel Xeon).", "Our DFT code, DD-RSH-CAM single point (6 atoms, 128 k-points): 33 s on 16 vCPUs (Intel Xeon).", "Our DFT code, DD-RSH-CAM's screened stand-in single point with band energies (6 atoms, 128 k-points, bands at 3 k-points): 23 s on 16 vCPUs (AMD EPYC).", "Our DFT code, r²SCAN single point, 2 runs (6 atoms): 4 s (363 k-points) and 6 s (98 k-points) on 4 vCPUs.", "Our DFT code, r²SCAN single point with band energies, 3 runs (6 atoms): from 4 s (98 k-points, bands at 27 k-points) to 15 s (243 k-points, bands at 4 k-points) on 4 vCPUs, summing to 28 s.", "Our DFT code, HSE06 single point with band energies (6 atoms, 128 k-points, bands at 3 k-points): 21 s on 16 vCPUs (AMD EPYC).", "Our DFT code, r²SCAN DFPT Γ-point phonons, permittivity and Born charges with their ground state (6 atoms, 128 k-points, further k-points of its own for the field's response): 44 s on 4 vCPUs (AMD EPYC 9R45).", "pydefect, finite-size charge corrections, 39 runs: 1 to 4 s each on 4 vCPUs (AMD EPYC), summing to 85 s.", "Its runs, timed or not, include those on the perfect crystal, and the semilocal search for the defect's structures."]}}